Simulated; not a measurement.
{"material": "amorphous Si₂N₂O", "defect": "Te in place of Si", "method": "These results are calculated by density functional theory, in the hybrid HSE06 unless a key names another functional. The film is modelled by 6 periodic cells, with no surface, which were chosen from 32 for a low energy, a wide gap and few dangling bonds. First the learned potential PET-MAD-S 1.6 quenched 1 from the melt at about 60 K/ps, with springs to keep hot anions from pairing; learned NEP potentials quenched 5 from the melt at about 4 K/ps and a chosen density, with springs against gas molecules, and the learned PET-MAD-S 1.6 annealed those. r²SCAN then aged each by keeping whichever of over 100 local disturbances lowered it, and r²SCAN+rVV10 relaxed it to zero stress. Plain r²SCAN then relaxed its atoms once more. Each site is a random Si atom of a cell. The film only relaxes about the defect, and isn't melted or annealed with it, so an impurity that was there during growth may be bonded otherwise. Our plane-wave PAW DFT code relaxed each charge at fixed volume and spin, first in r²SCAN (500 eV) from distorted starts and from the neighbouring charges' structures, and then in HSE06 (450 eV) from the best of those, at the k-point (¼, ¼, ¼), with Γ too for the band edges. Spin–orbit coupling and zero-point motion are left out. Charged cells have Kumagai and Oba's correction, and vertical levels that of Gake et al., both in our own code, with the film's dielectric constants from perturbation theory in r²SCAN, at Γ in one to three of its cells.", "known_error": "In our tests, mostly on vacancies, H and main-group guests in oxides and nitrides, a site's thermodynamic level in HSE06 moved by 0.05 eV in VASP at the same structures (root mean square), by 0.2 in a cell four times as large, and by 0.2 with 60% more starts, which moved a mean of six sites by 0.1. Most hardly moved, and a few by 1 eV or more. Those starts moved HSE06's vertical levels by 0.4 eV, and formation energies in both HSE06 and r²SCAN by 0.2, apart from two sites in Si₃N₄. Where we compared them, HSE06's gaps of such cells lay from about 1.5 eV under measured ones (SiO₂ and AlN) to about 1 over (Nb₂O₅), so whether a level near an edge is in a real film's gap isn't settled.", "check_against_measurements": "We found no measured level of an identified defect in an amorphous nitride. In HSE06, eleven vertical levels in amorphous oxides were 0.9 eV from measured absorption, photoemission and detrapping energies (root mean square), which misses our bar of 0.6, though an absorption also has the attraction that these leave out. The error in a change was 1.2 eV, against 2.1 for predicting none. HSE06's thermodynamic levels in two silicate glasses failed against redox potentials in melts: under 80% of pairs were in order, and changes were worse than predicting none. A melt compensates each charge and these cells don't, and the errors follow the defect's charge, by about 1 eV for each unit.", "definitions": "A level is the Fermi level at which two relaxed charges are equal in energy, whatever barrier lies between them. A vertical level keeps the atoms of its first charge, and has no attraction between electron and hole. Each method's edges are its own highest filled and lowest empty levels of the same cell with nothing added. They can be tail states, and they and the film's own traps can lie on the miscoordinated atoms that a fast quench leaves. U is the level at which a charge gains an electron less that at which it loses one. It is given only at sites where every carrier is on or beside the defect, and the spin on the Te changes in both steps with no bond between anions made or broken, so its mean needn't be the difference of the mean levels. A carrier counts as spread if under about half of it lies in a sphere of 15 atoms' volume. So small a cell can't hold a shallow, hydrogen-like state. A state with no unpaired electron is spin-restricted. Each method has its own state of each charge, which is the lowest that it found, except that one with a spread carrier has to be 0.7 eV lower to count, and one with a carrier trapped elsewhere 0.5 eV. Charges that weren't tried can be lower, as the film itself can trap further carriers. A bond is any contact within 0.45 Å of the covalent radii's sum that no third atom bridges at over 80°. Formation energies have the Fermi level at the method's own valence edge, and exchange atoms with trigonal Te and Si. They leave out what the glass itself gained, where undoing the defect shows a gain. If the Te held all the change, its formal valence would be the charge plus 4. An atom's spin or share is that in its Voronoi cell.", "charges_tried": ["+2", "+1", "0", "−1"], "site": "6 of 6", "place_angstrom": [3.24, 10.12, 6.94], "bonds_of_the_Si_that_was_there_in_r2scan": "O at 1.62, N at 1.70, N at 1.73, N at 1.73 Å", "the_host_cells_atoms_by_number_of_bonds_in_r2scan": {"N": {"3": 44}, "O": {"2": 20, "3": 2}, "Si": {"4": 42, "5": 2}}, "structure_before_relaxing_made_from_the_r2scan_host": {"lattice_angstrom": [[10.602, 0.083, -0.054], [0.084, 11.062, -0.032], [-0.054, -0.032, 10.816]], "positions_angstrom": {"N1": [1.18, 4.73, 6.43], "N2": [1.58, 5.72, 3.87], "N3": [7.95, 3.45, 2.6], "N4": [6.39, 2.63, 0.89], "N5": [0.71, 10.54, 4.69], "N6": [7.68, 6.04, 6.36], "N7": [5.09, 1.87, 3.32], "N8": [0.5, 0.35, 10.41], "N9": [1.75, 10.67, 7.6], "N10": [3.73, 3.99, 5.15], "N11": [10.57, 3.55, 3.62], "N12": [10.17, 7.51, 6.52], "N13": [0.47, 1.92, 6.33], "N14": [1.13, 6.64, 10.46], "N15": [5.77, 1.3, 9.47], "N16": [9.42, 2.08, 1.14], "N17": [5.32, 9.5, 9.59], "N18": [10.58, 5.58, 1.64], "N19": [3.13, 9.51, 5.32], "N20": [6.38, 7.42, 2.72], "N21": [7.07, 0.59, 7.64], "N22": [2.62, 10.17, 10.61], "N23": [6.09, 7.38, 8.45], "N24": [8.04, 8.15, 4.47], "N25": [5.72, 9.97, 3.44], "N26": [0.22, 8.9, 9.09], "N27": [7.38, 8.5, 0.16], "N28": [8.34, 10.9, 10.56], "N29": [8.08, 9.09, 7.98], "N30": [3.73, 8.57, 7.42], "N31": [8.54, 4.3, 10.58], "N32": [3.04, 10.73, 2.77], "N33": [9.77, 10.49, 6.89], "N34": [2.86, 6.34, 1.61], "N35": [1.71, 4.02, 0.22], "N36": [4.87, 0.29, 1.04], "N37": [4.46, 8.61, 1.33], "N38": [9.27, 6.07, 4.09], "N39": [8.59, 10.11, 2.65], "N40": [3.58, 7.42, 9.87], "N41": [3.68, 2.65, 10.72], "N42": [8.71, 1.93, 9.42], "N43": [9.44, 1.37, 3.97], "N44": [8.12, 6.32, 1.61], "O45": [0.46, 10.69, 2.09], "O46": [4.87, 2.58, 7.28], "O47": [5.35, 7.4, 5.78], "O48": [2.03, 2.79, 8.4], "O49": [5.41, 4.29, 3.02], "O50": [7.57, 10.56, 5.29], "O51": [3.0, 5.02, 9.05], "O52": [4.33, 0.14, 7.2], "O53": [5.16, 5.25, 7.16], "O54": [7.67, 3.92, 7.96], "O55": [6.46, 3.69, 5.6], "O56": [5.51, 6.3, 0.45], "O57": [1.63, 7.01, 8.02], "O58": [2.65, 6.65, 5.86], "O59": [9.03, 3.58, 5.77], "O60": [1.61, 8.43, 3.27], "O61": [1.81, 1.58, 1.53], "O62": [2.93, 3.52, 2.62], "O63": [3.9, 7.56, 3.81], "O64": [10.26, 3.92, 8.35], "O65": [10.0, 8.79, 0.72], "O66": [9.3, 6.73, 10.06], "Si67": [0.99, 6.46, 6.71], "Si68": [0.83, 3.27, 7.41], "Si69": [1.46, 5.56, 0.87], "Si70": [4.6, 0.22, 2.77], "Si71": [0.49, 0.11, 6.39], "Si72": [4.19, 3.35, 3.59], "Si73": [10.58, 5.25, 3.33], "Si74": [7.97, 6.9, 3.22], "Si75": [5.02, 3.87, 6.34], "Si76": [5.09, 8.48, 2.91], "Si77": [1.33, 10.3, 9.33], "Si78": [4.08, 7.1, 0.64], "Si79": [2.56, 2.9, 1.18], "Si80": [10.09, 2.6, 5.0], "Si81": [8.82, 3.58, 9.04], "Si82": [7.42, 0.81, 9.34], "Si83": [8.55, 9.61, 0.88], "Si84": [2.66, 3.58, 9.68], "Si85": [7.76, 4.31, 6.38], "Si86": [2.15, 9.88, 3.95], "Si87": [10.47, 7.86, 10.28], "Si88": [4.6, 8.18, 8.77], "Si89": [8.03, 3.11, 0.84], "Si90": [9.8, 8.94, 7.67], "Si91": [5.43, 1.14, 7.81], "Si92": [4.38, 9.95, 0.17], "Si93": [2.38, 5.04, 5.22], "Si94": [8.05, 10.49, 6.83], "Si95": [1.72, 11.09, 1.07], "Si96": [9.41, 2.57, 2.75], "Si97": [3.81, 7.97, 5.78], "Si98": [6.9, 8.67, 9.28], "Si99": [6.31, 2.99, 2.57], "Si100": [2.34, 6.48, 9.31], "Si101": [8.84, 7.02, 5.48], "Si102": [10.1, 10.91, 3.35], "Si103": [6.14, 6.57, 6.96], "Si104": [2.43, 7.05, 3.11], "Si105": [5.16, 1.74, 0.12], "Si106": [7.42, 9.69, 3.92], "Si107": [9.22, 5.72, 0.52], "Si108": [6.75, 7.16, 1.07], "Si109": [9.57, 1.02, 10.62], "Te110": [3.24, 10.12, 6.94]}}, "gap_in_hse06_ev": 4.62, "gap_in_r2scan_ev": 3.67, "levels": [{"charges": "+2/+1", "above_valence_edge_in_hse06_ev": 0.52, "below_conduction_edge_in_hse06_ev": 4.1, "above_valence_edge_in_r2scan_ev": -0.32, "notes_on_hse06": ["Here a carrier lies mainly on the film's atoms beyond the defect's first neighbours at charge +1, in a trap that the film has anyway or that the defect made."]}, {"charges": "+1/0", "above_valence_edge_in_hse06_ev": 0.92, "below_conduction_edge_in_hse06_ev": 3.7, "above_valence_edge_in_r2scan_ev": 0.37, "notes_on_hse06": ["Here a carrier lies mainly on the film's atoms beyond the defect's first neighbours at charge +1, in a trap that the film has anyway or that the defect made."]}, {"charges": "0/−1", "above_valence_edge_in_hse06_ev": 3.5, "below_conduction_edge_in_hse06_ev": 1.12, "above_valence_edge_in_r2scan_ev": 2.76}], "vertical_levels": [{"from_charge": "+2", "to_charge": "+1", "above_valence_edge_in_hse06_ev": 3.39, "below_conduction_edge_in_hse06_ev": 1.22}, {"from_charge": "0", "to_charge": "−1", "above_valence_edge_in_hse06_ev": 4.63, "below_conduction_edge_in_hse06_ev": -0.01, "notes_on_hse06": ["Here it lies within the conduction band."]}, {"from_charge": "−1", "to_charge": "0", "above_valence_edge_in_hse06_ev": 2.36, "below_conduction_edge_in_hse06_ev": 2.26}], "states_in_hse06": [{"charge": "+2", "unpaired_electrons": 0, "lowest_of_the_charges_tried_at_fermi_levels": "below 0.52 eV", "formation_energy_in_r2scan_ev": 6.44, "correction_included_in_hse06_ev": 1.31, "bonds_of_the_added_Te": "O at 1.92, N at 1.98, N at 1.99, N at 2.18 Å", "new_bonds_between_anions": ["N19–N32 at 1.54 Å"], "other_minima": [{"uncorrected_energy_over_this_in_hse06_ev": 0.72, "unpaired_electrons": 2, "carriers": "some trapped elsewhere in the film"}], "unpaired_electrons_tried_in_either_method": [0, 2], "starts": {"HSE06": 2, "r²SCAN": 17}, "largest_force_ev_per_angstrom": 0.032, "relaxed_positions_of_atoms_that_moved_over_0.15_angstrom": {"N4": [6.38, 2.6, 1.1], "N5": [0.55, 10.46, 4.74], "N7": [5.17, 1.84, 3.51], "N9": [1.59, 10.72, 7.58], "N15": [5.94, 1.51, 9.69], "N19": [3.19, 9.6, 4.87], "N21": [6.89, 0.52, 7.74], "N23": [5.97, 7.5, 8.35], "N25": [5.85, 9.89, 3.43], "N30": [3.8, 8.91, 7.14], "N32": [3.36, 10.45, 3.59], "N36": [4.73, 0.3, 1.21], "N40": [3.54, 7.56, 9.75], "O45": [0.78, 10.55, 2.31], "O52": [4.06, 0.4, 8.34], "O58": [2.61, 6.77, 5.77], "O60": [1.55, 8.3, 3.13], "O61": [1.99, 1.38, 1.61], "O62": [2.97, 3.38, 2.68], "Si70": [4.77, 0.19, 2.98], "Si71": [0.32, 0.15, 6.4], "Si86": [1.77, 9.82, 3.71], "Si88": [4.52, 8.38, 8.63], "Si91": [5.39, 1.29, 8.14], "Si95": [1.57, 11.11, 0.84], "Si97": [3.84, 8.05, 5.56], "Si99": [6.37, 3.0, 2.76], "Si105": [5.17, 1.76, 0.29], "Te110": [3.35, 10.8, 6.68]}}, {"charge": "+1", "unpaired_electrons": 1, "carriers": "some trapped elsewhere in the film", "lowest_of_the_charges_tried_at_fermi_levels": "above 0.52 eV and below 0.92 eV", "formation_energy_in_r2scan_ev": 6.12, "correction_included_in_hse06_ev": 0.44, "bonds_of_the_added_Te": "O at 1.96, N at 1.98, N at 1.98, N at 2.08 Å", "atoms_with_most_spin": [{"atom": "N32", "spin": 0.78, "from_the_added_atom_angstrom": 3.4, "bonds": "Si at 1.73, Si at 1.74 Å"}, {"atom": "N19", "spin": 0.12, "from_the_added_atom_angstrom": 2.1, "bonds": "Si at 1.68, Si at 1.68, Te at 2.08 Å"}], "other_minima": [{"uncorrected_energy_over_this_in_hse06_ev": 0.63, "unpaired_electrons": 1, "carriers": "on or beside the defect"}, {"uncorrected_energy_over_this_in_hse06_ev": 1.84, "unpaired_electrons": 1, "carriers": "on or beside the defect"}], "unpaired_electrons_tried_in_either_method": [1], "starts": {"HSE06": 3, "r²SCAN": 21}, "largest_force_ev_per_angstrom": 0.01, "relaxed_positions_of_atoms_that_moved_over_0.15_angstrom": {"N4": [6.4, 2.67, 1.04], "N7": [5.2, 1.89, 3.43], "N15": [5.96, 1.55, 9.64], "N19": [2.88, 9.2, 5.23], "N21": [6.91, 0.48, 7.74], "N30": [3.87, 8.78, 7.34], "N32": [3.23, 10.83, 3.31], "O52": [4.06, 0.35, 8.33], "O60": [1.62, 8.42, 3.03], "O61": [2.04, 1.4, 1.55], "Si70": [4.75, 0.27, 2.88], "Si86": [2.01, 9.77, 3.92], "Si91": [5.38, 1.23, 8.1], "Si95": [1.54, 11.15, 0.81], "Si99": [6.38, 3.05, 2.7], "Te110": [3.4, 10.59, 6.68]}}, {"charge": "0", "unpaired_electrons": 0, "carriers": "on or beside the defect", "lowest_of_the_charges_tried_at_fermi_levels": "above 0.92 eV and below 3.50 eV", "formation_energy_in_r2scan_ev": 6.49, "bonds_of_the_added_Te": "O at 1.97, N at 1.98, N at 1.98, N at 2.08 Å", "unpaired_electrons_tried_in_either_method": [0, 2], "starts": {"HSE06": 1, "r²SCAN": 34}, "largest_force_ev_per_angstrom": 0.019, "relaxed_positions_of_atoms_that_moved_over_0.15_angstrom": {"N4": [6.36, 2.7, 1.04], "N15": [6.02, 1.6, 9.62], "N19": [2.95, 9.28, 5.16], "N21": [6.97, 0.5, 7.75], "N30": [3.87, 8.8, 7.3], "N42": [8.86, 1.89, 9.35], "O52": [4.12, 0.35, 8.33], "O60": [1.56, 8.36, 3.08], "Si86": [2.04, 9.79, 3.83], "Si91": [5.43, 1.24, 8.09], "Te110": [3.38, 10.62, 6.69]}}, {"charge": "−1", "unpaired_electrons": 1, "carriers": "on or beside the defect", "lowest_of_the_charges_tried_at_fermi_levels": "above 3.50 eV", "formation_energy_in_r2scan_ev": 9.25, "correction_included_in_hse06_ev": 0.07, "bonds_of_the_added_Te": "O at 2.04, N at 2.09, N at 2.10, N at 2.18 Å", "atoms_with_most_spin": [{"atom": "Te110", "spin": 0.48}, {"atom": "N30", "spin": 0.1, "from_the_added_atom_angstrom": 2.2, "bonds": "Si at 1.65, Si at 1.69, Te at 2.18 Å"}], "unpaired_electrons_tried_in_either_method": [1], "starts": {"HSE06": 1, "r²SCAN": 30}, "largest_force_ev_per_angstrom": 0.035, "relaxed_positions_of_atoms_that_moved_over_0.15_angstrom": {"N4": [6.37, 2.69, 1.03], "N15": [6.02, 1.61, 9.61], "N19": [3.05, 9.29, 5.12], "N21": [6.96, 0.49, 7.74], "N30": [3.74, 8.77, 7.39], "N42": [8.86, 1.89, 9.35], "O52": [4.03, 0.46, 8.36], "O60": [1.58, 8.36, 3.09], "O63": [3.94, 7.44, 3.63], "Si86": [2.07, 9.78, 3.84], "Si91": [5.41, 1.23, 8.09], "Te110": [3.45, 10.76, 6.56]}}]}